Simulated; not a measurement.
{"formula": "SrMn2F6", "space_group": "C2/m", "property": "relaxed structure and formation energy", "method": {"name": "r²SCAN+U (U = 1.7 eV on Mn)", "program": "dft", "known_error": "On oxides and halides with a U in our tests, it missed measured formation enthalpies by 0.03 eV per atom and volumes by 1% on average. Its competing phases and elements may have used any of our builds. Put on one zero, their energies agreed within 0.13 meV per atom in nine of ten, but about one magnetic run in fifty ended in another state."}, "notes": ["A learned potential took the relaxation's first steps, and DFT finished it. No distortion of lower symmetry was looked for, except any that an order of spins or orbitals brings, so the crystal may be unstable against one.", "The hull is built from a list of measured and predicted phases of these elements, in the same method. Most of those were relaxed by a learned potential and then loosely by DFT, which in a few left the potential's cell as it was.", "The energies of the metals with a U, and of O₂, F₂ and Cl₂, each have a shift that is fitted to measured formation enthalpies.", "In our tests on fluorides of Cr and Co, the method favoured the metal's higher valence by about 0.2 eV per metal atom, which bears on the energy above the hull.", "A label such as F1 counts that element's sites, in the structure's order.", "The formation energy is relative to fcc Sr (ferromagnetic in r²SCAN, unlike the real metal; the moments lower that metal by about 8 meV per Sr atom), Mn's fitted energy and F₂'s fitted energy.", "Its gap is called direct or indirect in the zone of the magnetic cell, which is twice as large as the crystal's primitive cell and folds its bands.", "In our tests on five chlorides and bromides, the gap in r²SCAN with a U was up to 1.5 eV too narrow. We have tested no fluoride, whose gap may be several eV too narrow.", "r²SCAN+U can choose the wrong magnetic order, or give one to a crystal that really has none."], "values": {"formation_energy_eV_per_atom": -3.348, "energy_above_hull_meV_per_atom": 39, "band_gap_eV": 3.69, "gap_is_direct": false, "least_direct_gap_eV": 3.84, "density_g_per_cm3": 3.63, "volume_Å3_per_atom": 15.82, "magnetic_order": "antiferromagnetic", "kind_of_order_is_decided_in_this_method": true, "net_moment_μB_per_formula_unit": 0.0, "dimensions_of_bonding": 3, "is_polar": false, "nearest_neighbours_Å": {"Mn–F": 2.05, "Sr–F": 2.44}, "neighbours": {"Sr": "8 F (2 at 2.44, 4 at 2.47 and 2 at 2.92 Å)", "Mn": "6 F at 2.05 to 2.24 Å", "F1": "2 Mn at 2.09 and 2.12 Å (102° apart) and 1 Sr at 2.44 Å", "F2": "3 Mn (2 at 2.13 and 1 at 2.24 Å) and 1 Sr at 2.92 Å", "F3": "1 Mn at 2.05 Å and 2 Sr at 2.47 Å"}, "shortest_distances_of_other_pairs_Å": {"Mn–Mn": 3.28, "Sr–Mn": 3.84}, "lowest_mixture_of_other_formulas": [{"formula": "MnF2", "space_group": "P4_2/mnm", "share_of_atoms": 0.667, "formation_energy_eV_per_atom": -2.953, "structure_is_from": "the Materials Project"}, {"formula": "SrF2", "space_group": "Fm-3m", "share_of_atoms": 0.333, "formation_energy_eV_per_atom": -4.254, "structure_is_from": "the Materials Project"}], "energy_above_that_mixture_meV_per_atom": 39}, "structure": {"cell": {"a": 10.799, "b": 4.085, "c": 7.48, "beta": 120.36}, "sites": [["Sr", "2a", 0, 0, 0], ["Mn", "4i", 0.1753, 0, 0.6046], ["F", "4i", 0.0174, 0, 0.6877], ["F", "4i", 0.2692, 0, 0.3973], ["F", "4i", 0.351, 0, 0.8973]], "relaxed_in": "r²SCAN+U (U = 1.7 eV on Mn)", "before_relaxation": {"source": "a calculated one from the Alexandria database", "space_group": "C2/m", "cell": {"a": 10.813, "b": 4.138, "c": 7.573, "beta": 119.15}, "sites": [["Sr", "2a", 0, 0, 0], ["Mn", "4i", 0.1749, 0, 0.6033], ["F", "4i", 0.0157, 0, 0.6879], ["F", "4i", 0.2768, 0, 0.404], ["F", "4i", 0.351, 0, 0.8913]]}}, "notes_on_the_results": {"notes": ["Through its 8 F, Sr shares edges with 2 Sr and 6 Mn, and corners with 2 Mn. Through its 6 F, Mn shares edges with 3 Sr and 3 Mn, and corners with 1 Sr and 2 Mn (Mn–F–Mn 147°).", "Another structure of this formula, one from Alexandria in space group P-31m, lies 2 meV per atom below the crystal, which counts as a tie, and its volume is about 4% smaller.", "Occupations of the d shells' natural orbitals, out of 1 for each spin, with U = 1.7 eV on Mn: Mn, majority 1.00 × 4, 0.99 and minority 0.07, 0.06, 0.03 × 2, 0.02."]}, "run_times": {"relaxation_and_ground_state": ["The learned potential PET-OMat, first guess at the structure, which DFT may not use (9 atoms): 10 s on 4 vCPUs (AMD EPYC).", "r²SCAN+U single point, 16 runs (spin-polarised): from 10 s (9 atoms, 45 k-points, light settings) to 25 s (18 atoms, 24 k-points, light settings) on 4 vCPUs (Intel Xeon), summing to 4.5 min.", "r²SCAN+U single point, 4 runs (spin-polarised): from 6 s (9 atoms, 288 k-points) to 27 s (18 atoms, 144 k-points) on 16 vCPUs, summing to 53 s.", "r²SCAN+U relaxation (9 atoms, 72 k-points, spin-polarised, 6 steps): 8 s on 16 vCPUs (AMD EPYC).", "r²SCAN+U single point with band energies, 2 runs (18 atoms, 144 k-points, spin-polarised): 25 s (bands at 29 k-points) and 85 s (bands at 150 k-points) on 16 vCPUs (Intel Xeon).", "Together these used 64 vCPU-minutes."]}}